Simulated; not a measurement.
{"formula": "C2H5N3O4S2", "space_group": "P2_12_12_1", "property": "band gap", "method": {"name": "HSE06, without phonons or spin–orbit coupling, but for the values that name the coupling", "program": "dft", "known_error": "In our tests on crystals of molecules or rare-gas atoms, HSE06's gap was 2 to 4.6 eV narrower than our G₀W₀'s and 3.8 narrower than one measured band gap, though 0.3 above one edge of absorption."}, "notes": ["HSE06's band edges were sought on its k-mesh, at points where the ground state's bands lie at or near their edges, and where its own levels pointed to a narrower gap. So a place that symmetry doesn't fix is usually taken from those bands, and is only rough.", "Coordinates of k are in the reciprocal axes of the conventional cell."], "structure": {"cell": {"a": 5.116, "b": 10.153, "c": 12.91}, "sites": [["C", "4a", 0.0716, 0.1644, 0.3715], ["C", "4a", 0.1825, 0.8625, 0.1467], ["H", "4a", -0.0042, 0.0564, 0.7115], ["H", "4a", 0.1101, 0.455, 0.4448], ["H", "4a", 0.151, 0.0658, 0.3695], ["H", "4a", 0.1723, 0.1705, 0.9717], ["H", "4a", 0.1855, 0.9481, 0.6364], ["O", "4a", 0.1068, 0.133, 0.9041], ["O", "4a", 0.2003, 0.4333, 0.0104], ["O", "4a", 0.2298, 0.2174, 0.0869], ["O", "4a", 0.2307, 0.4101, 0.1986], ["N", "4a", 0.036, 0.3715, 0.4096], ["N", "4a", 0.1565, 0.0398, 0.6666], ["N", "4a", 0.1819, 0.2607, 0.4192], ["S", "4a", 0.2008, 0.6427, 0.5976], ["S", "4a", 0.2209, 0.7025, 0.1895]], "relaxed_in": "r²SCAN+rVV10", "starting_structure": "a measured one from the Crystallography Open Database"}, "values": {"band_gap_eV": 5.29, "gap_type": "indirect, but nearly direct", "valence_top_at": "near k = (0.4, 0, 0)", "conduction_bottom_at": "zone-boundary point k = (0, 0, 0.5)", "least_direct_gap_eV": 5.31, "least_direct_gap_at": "near k = (0.36, 0, 0)", "band_gap_with_spin_orbit_eV": 5.29}, "ground_state": {"method": "r²SCAN+rVV10", "program": "dft", "energy_above_hull_meV_per_atom": 168, "band_gap_eV": 4.34, "magnetic_order": "none"}, "notes_on_the_results": {"notes": ["Spin–orbit coupling doesn't change the gap in r²SCAN on this structure, and so is taken not to change HSE06's."]}, "run_times": {"this_property": ["HSE06 single point with band energies (64 atoms, 8 k-points, bands at 6 k-points): 54 s on 32 vCPUs (Intel Xeon).", "r²SCAN single point (64 atoms, 16 k-points): 63 s on 4 vCPUs (Intel Xeon).", "r²SCAN single point (64 atoms, 60 k-points): 38 s on 16 vCPUs (Intel Xeon).", "r²SCAN single point with band energies, 2 runs (64 atoms, 16 k-points): 28 s (bands at 17 k-points) and 84 s (bands at 52 k-points) on 16 vCPUs (Intel Xeon).", "r²SCAN+SOC single point with band energies (64 atoms, 16 k-points, with a search for the band edges over many further k-points): 8.0 min on 16 vCPUs (Intel Xeon).", "Together these used 3.3 vCPU-hours.", "Of these, the runs added for a study of the band edges with spin–orbit coupling (methods run: r²SCAN, r²SCAN+SOC) used 2.9 vCPU-hours.", "A calculation may also rest on runs that weren't added for it."]}}